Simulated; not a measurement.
{"formula": "PtSeS", "space_group": "C2/m", "property": "electronic permittivity and Born charges", "method": {"name": "HSE06 perturbation theory, with the ions held, on the structure from r²SCAN+rVV10", "program": "dft", "known_error": "In our tests of HSE06 on 19 crystals without moments, the electronic permittivity was typically 2% from the measured one, and at worst 35% too low."}, "notes": ["The indices and the reflectance, at normal incidence, hold well below the gap and above the vibrations, and the polarisability is by Clausius and Mossotti's relation. A single permittivity is a mean over directions, and the single index and the reflectance follow from the mean electronic permittivity. The principal indices are listed lowest first, and the birefringence is their spread.", "Tensors have x along a and y in the plane of a and b, and a Born tensor is that of the atom at its site's listed position, with a row for each direction of the field. An element's sites are numbered in the structure's order.", "The structure's stability wasn't tested in HSE06.", "The values leave out spin–orbit coupling."], "caution": "Some of these results are doubtful; see the notes after them.", "values": {"electronic_permittivity": 11.8, "refractive_index": 3.44, "principal_refractive_indices": [2.597, 3.791, 3.793], "birefringence": 1.196, "reflectance_below_the_gap": 0.302, "electronic_polarisability_Å3_per_formula_unit": 12.0, "electronic_permittivity_tensor": [[6.86, 0, -0.93], [0, 14.4, 0], [-0.93, 0, 14.3]], "born_charges_e": [{"site": "Pt1", "mean": 1.91, "tensor": [[-0.19, 0, -0.3], [0, 3.21, 0], [-0.27, 0, 2.71]]}, {"site": "Pt2", "mean": 1.71, "tensor": [[0.24, 0, -0.56], [0, 2.21, 0], [-0.65, 0, 2.69]]}, {"site": "Se", "mean": -0.93, "tensor": [[-0.07, 0, 0.09], [0, -1.31, 0], [0.11, 0, -1.4]]}, {"site": "S", "mean": -0.88, "tensor": [[0.05, 0, 0.34], [0, -1.4, 0], [0.35, 0, -1.3]]}]}, "structure": {"cell": {"a": 11.55, "b": 3.601, "c": 6.246, "beta": 99.29}, "sites": [["Pt", "2a", 0, 0, 0], ["Pt", "2d", 0, 0.5, 0.5], ["Se", "4i", 0.1222, 0, 0.3709], ["S", "4i", 0.3965, 0, 0.1375]], "relaxed_in": "r²SCAN+rVV10", "starting_structure": "a calculated one from the Alexandria database"}, "ground_state": {"method": "r²SCAN+rVV10", "program": "dft", "energy_above_hull_meV_per_atom": 15, "magnetic_order": "none"}, "notes_on_the_results": {"notes": ["Those differ slightly, which adds to the error of any difference between the runs, and can by itself fail a check.", "The field's first k-mesh was too coarse, so HSE06's response is from a finer one.", "Light that passes straight through the layers has indices of 3.788 and 3.793, which differ by 0.005.", "Where the gap without exact exchange is narrow or closed, as it is here, HSE06's electronic permittivity can be far off.", "The remaining notes are on the crystal's structure and ground state.", "At its size, the gap in r²SCAN+rVV10 is typically 20 to 40% too narrow, by our tests, and can be under half the real one."]}, "run_times": {"this_property": ["HSE06 single point (6 atoms, 72 k-points): 19 s on 16 vCPUs (Intel Xeon).", "HSE06 DFPT permittivity and Born charges with their ground state (6 atoms, 72 k-points): 16 min on 16 vCPUs (Intel Xeon).", "r²SCAN DFPT permittivity and Born charges with their ground state (6 atoms, 72 k-points): 51 s on 16 vCPUs (Intel Xeon).", "r²SCAN DFPT permittivity and Born charges with their ground state (6 atoms, 200 k-points, 1,372-point k-mesh for the density and further k-points of its own for the field's response): 48 s on 16 vCPUs (AMD EPYC).", "HSE06 DFPT permittivity and Born charges with their ground state (6 atoms, 270 k-points, further k-points of its own for the field's response): 3.3 min on 32 vCPUs (Intel Xeon).", "Together these used 6.4 vCPU-hours."]}}